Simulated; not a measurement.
{"formula": "Ba2SrSeO6", "space_group": "Fm-3m", "property": "point defect", "of": {"defect": "Ba on Sr's site"}, "method": {"name": "r²SCAN supercell at one k-point, searched from several starting structures in PBEsol, corrected for its size, and set against HSE06's band edges", "program": "VASP 6.6.1, with our DFT code for the band edges and the permittivity, and pydefect 0.10.1 for the correction"}, "notes": ["An electron that might trap itself beside it wasn't sought. This Ba has its usual valence at a charge of 0, so at −2 the last electrons may be trapped on the host's atoms beside it. This Ba has no valence electron left to give once the defect's charge is 0, so at +2 the further holes are on the host's atoms. Only the nearest neighbours are listed, so longer bonds may be left out.", "The remaining notes are on the crystal's structure and ground state.", "The gap in r²SCAN is typically 20 to 30% too narrow, by our tests."], "caution": "Some of these results are doubtful; see the notes after them.", "structure": {"cell": {"a": 8.379}, "sites": [["Ba", "8c", 0.25, 0.25, 0.25], ["Sr", "4a", 0, 0, 0], ["Se", "4b", 0.5, 0.5, 0.5], ["O", "24e", 0.2838, 0, 0]], "relaxed_in": "r²SCAN", "starting_structure": "a calculated one from the Materials Project"}, "values": {"stable_charges": null, "transition_levels": null}, "ground_state": {"method": "r²SCAN", "program": "our DFT code", "energy_above_hull_meV_per_atom": 0, "magnetic_order": "none"}, "notes_on_the_results": {"notes": ["Charges from +2 to −2 were calculated, in a supercell of 60 atoms whose images lie 10.3 Å apart. There, at one mean-value k-point, away from Γ, VASP relaxed 17 defect structures with PBEsol, and then, with r²SCAN, the best at each charge that the defect held. A relaxation stops, often at its first step in the second functional, once it is predicted to gain under 4 meV more in the first or 8 meV in the second, and that gain is counted. One that runs out of steps may have up to 50 meV left. The size correction (after Kumagai and Oba) uses a static permittivity of 16.8.", "The band edges are HSE06's, by our DFT code, 4.6 eV apart. Aligned by the mean electrostatic potential, HSE06's valence-band top lies 0.82 eV below r²SCAN's, and its conduction-band bottom 0.38 eV above r²SCAN's, whose gap is 3.37 eV with the supercell's settings. Unless it is said below, a deep level stays put while those edges move, so its depth changes by that edge's shift.", "The defect's levels aren't settled, since at a charge of −2 a run didn't finish or didn't settle.", "The study goes on without counting those runs of the defect, so none of the numbers below is settled. As the Fermi level rises through the gap, the defect's charge goes from +2 to +1, then 0, then −2. (+2/+1) isn't settled: it comes out 0.04 eV above the valence-band top and 4.52 eV below the conduction-band bottom, but would move towards the trapped hole's level by as much as that one is too deep. The crossing (+2/0) doesn't depend on that, and lies 0.27 eV above the valence-band top. (+1/0) lies 0.50 eV above the valence-band top and 4.07 eV below the conduction-band bottom: its hole traps itself on a pair of O that were 2.54 Å apart. That comes from the closed shell's own orbital, counted from the band edge, which avoids the self-interaction that spreads such a carrier. This level moves with that edge, so HSE06's shift is no part of its depth. This study doesn't try the perfect crystal, which may trap a hole as deeply by itself. (0/−2) lies 3.76 eV above the valence-band top and 0.80 eV below the conduction-band bottom. It takes more than one electron at once (negative U), and there the charge −1 lies 0.33 eV higher.", "At a charge of 0, it has 6 O at 2.45 Å, where Sr had 6 O at 2.38 Å. At a charge of +2, it has 6 O at 2.45 to 2.62 Å, where Sr had 6 O at 2.38 Å, and lies 0.3 Å off the site, and one O atom has moved 1.0 Å off its site, and two O have formed a bond of 1.51 Å. At a charge of −2, it has 6 O at 2.38 to 2.48 Å, where Sr had 6 O at 2.38 Å. At a charge of +1 the defect has the trapped hole. It is shared by two O, which close from 2.54 to 2.22 Å and hold 46% and 40% of its orbital.", "Formation energy, not settled: 0.76 eV with the Fermi level in mid-gap (0.22 eV at the valence-band top and −0.84 eV at the conduction-band bottom), under the conditions of growth that favour the defect most, with chemical potentials, counted from the elements at 0 K, of −4.42 eV for Ba and −5.13 eV for Sr, in equilibrium with O₂ gas at 1000 K and 1 bar, solid BaO from the Materials Project and solid BaSeO₃ from the Materials Project. Under the conditions that favour it least, it costs 0.56 eV more. Where the energy is below zero, the defect would form until it had moved the Fermi level.", "At a charge of −2 the defect can capture a hole from the valence-band top, which frees 3.44 eV. Its luminescence isn't settled, since its levels aren't, so these numbers are only for information. The atoms then move, by 2.8 amu^½ Å in mass-weighted distance, and give 0.92 eV to phonons, so the emission peaks at 2.52 eV. Of that relaxation, 0.14 eV is the correction for the cell's size, mostly for the ions' polarisation beyond it. The motion and its forces are only those within the cell. By the forces that set off that motion, the phonons' mean energy is 67 meV, and so the Huang–Rhys factor is 14. That makes the band 0.58 eV wide at half its height in the cold, and 0.63 eV at 300 K. The two states' parabolas cross 1.7 eV up, which is the classical barrier to capture without light. Any error in HSE06's gap passes into these energies. This capture is at the level (−1/−2), 3.44 eV above the valence-band top and 1.13 eV below the conduction-band bottom. That isn't among the levels above, since the state at a charge of −1 misses being stable by 0.33 eV where it comes nearest. In that state, with one unpaired electron and 91% of the atoms' spin on one Se and six O, it has 6 O at 2.40 to 2.47 Å, where Sr had 6 O at 2.38 Å.", "At a charge of −2 at least one starting structure didn't settle, or rearranged the whole cell, and is left out."], "on_the_method": {"known_error": "This sort of defect wasn't checked systematically, but donors' levels deeper than 0.1 eV were 0.4 eV from measured ones on average, and anion vacancies' 0.6 eV; formation energies were 0.5 eV off for Schottky and Frenkel pairs, nearly all in halides, and a like calculation of neutral oxygen vacancies was 0.8 eV off."}}, "run_times": {"this_property": ["Our DFT code, r²SCAN single point (10 atoms, 4×4×4 k-mesh): 4 s on 4 vCPUs (AMD EPYC 9R45).", "Our DFT code, HSE06 single point with band energies (10 atoms, 4×4×4 k-mesh, bands at 1 k-point): 20 s on 16 vCPUs (Intel Xeon).", "Our DFT code, r²SCAN single point with band energies (10 atoms, 5×5×5 k-mesh, bands at 4 k-points): 9 s on 4 vCPUs (Intel Xeon).", "Our DFT code, r²SCAN DFPT Γ-point phonons, permittivity and Born charges with their ground state (10 atoms, 4×4×4 k-mesh, further k-points of its own for the field's response): 54 s on 4 vCPUs (Intel Xeon Platinum 8488C).", "pydefect, finite-size charge corrections, 20 runs: 2 to 3 s each on 4 vCPUs (AMD EPYC), summing to 41 s.", "Its runs, timed or not, include those on the perfect crystal, and any on an element, but not those behind its hull of competing phases."]}}